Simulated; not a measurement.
{"subject": "A step of wet etching: the Si–Ge bond of Si(OH)₂–Ge on an edge of a ten-atom cage cut from silicon and capped with H, as on a (100) face, with Si elsewhere, attacked in water by HF, with 3 further water molecules", "context": "The cluster is a free molecule that stands for one site of SiGe, with no lattice to hold it. The etchant is met in dilute HF. Clusters and etchants are crossed systematically, so this needn't be a workable etch, and one step's rate isn't a film's etch rate.", "cluster_smiles": "O[Si:1]1(O)[SiH]2[SiH2][SiH]3[SiH2][SiH]([SiH2]2)[SiH2][GeH:2]1[SiH2]3", "etchant_smiles": "[FH:3]", "numbered_atoms": "1 is the centre, 2 leaves it, and 3 or an atom like it attacks. Protons on N, O, S and halogens are free to move, so the names are of the starting forms.", "total_charge": 0, "method": {"search": "A learned potential (OrbMol-v2), with a correction for the solvent that we fitted to DFT, searched at random for the complexes, intermediates and saddles, with protons passing directly or by way of the other molecules. It kept only paths on which the named etchant breaks the named bond, though a water may bind the centre too, and which leave the cluster's other bonds whole. So an attack by another of the molecules, on another bond or on a capping group may be faster. Most of that search ran on a quicker network that we taught to copy the potential, which then refined the lowest. All structures are closed shells, so no path by way of radicals, or of the solid's own electrons and holes, was searched.", "structures_and_vibrations": "B3LYP-D4 in PySCF, in a C-PCM continuum of water with SMD's radii (but at least 2 Å for metals), then converged the lowest candidates, followed each saddle downhill to both its ends by relaxations in short steps, and gave the vibrations, by differences of its forces. Its basis is def2-SVP on H to F, and def2-TZVP on heavier atoms without the main groups' f functions, with diffuse functions on N, chalcogens and halogens. Every structure, vibration and energy here is from DFT or beyond. ", "energies": "Final energies are single points by PySCF, in the def2-TZVPD basis with density fitting, in SMD's continuum of water at 25 °C, with SMD18's radii for Br and I and at least 2 Å for each metal. Elements past Kr have def2's scalar-relativistic core potentials, and there is no other relativity, no spin–orbit coupling and no counterpoise correction. The second continuum is C-PCM, with 1.2 times the van der Waals radii (1.32 Å for H, and at least 2.4 Å for metals) and no surface tensions. The values in a vacuum are on the same structures. There most ions with two or more negative charges don't bind their last electrons, which only the basis holds in.", "charges_and_bond_orders": "Charges, Wiberg's bond orders (both in intrinsic atomic orbitals) and frontier levels are ωB97M-V's in SMD. Atoms are numbered by their lines in that point's own structure, and angles are in degrees.", "free_energies": "A free energy adds to each method's energy the zero-point and thermal terms of a rigid rotor and harmonic oscillator, with Grimme's free-rotor entropy for soft modes, at 1 mol/L. Each state is the lowest arrangement that was found for it, with no symmetry number or entropy of conformers, so values are for one bond. Changes of conformer and of hydrogen bonds, the moves of protons away from an intermediate's centre or within the reactants' and products' complexes, and a metal's uptake of water are all taken to be fast.", "barriers_and_rates": "The barrier is the largest rise in free energy along the path, from the separate reactants, their complex, or any intermediate that is reached before that rise's top. B3LYP-D4, with estimated thermal terms, judges which minima off the path are so reached. But where such a minimum seemed deep enough to raise the barrier, and its way in lay within about 30 kJ/mol of that top, ωB97M-V at 25 °C settles it for all methods. Every method's barrier is along the path that is lowest by ωB97M-V, which needn't be its own lowest. Rates are Eyring's, with no tunnelling or recrossing. The continuum is that of pure water at 25 °C at every temperature, which is a rough stand-in for a hot or concentrated bath, and its own entropy is counted in the energy. Bringing molecules together costs a gas's entropy here, so a barrier from the separate reactants probably grows too fast with temperature, by roughly 15 kJ/mol in 100 K, and these rates give no reliable activation energy."}, "known_errors": "These calculations missed their check against measurements, in every method. On 31 measured rates of molecules in water, ωB97M-V's barriers are 13 kJ/mol (17%) off on average, which is over a hundredfold in rate. It orders 49 of 53 clearly different pairs of molecules' rates rightly, but its differences are about as far off as the measured ones are large. Against 19 etch rates of Si, Ge and their compounds, each taken as one site's barrier, it's 27 kJ/mol (30%) off, and orders only 16 of 21 clear pairs rightly, so it doesn't predict selectivities. Its 22 activation energies are 30 kJ/mol (51%) too low on average. No molecule tested an oxidation, fluoride's attack on Si, or any bond of Si or Ge but Si–O, and nothing tested HfO₂, ZrO₂, a low-k film or any III–V compound but AlN. For bonds of Ge, ωB97M-V rightly makes SiGe slower than Si in TMAH, but with a barrier 40 kJ/mol (46%) too high. That of Ge in H₂O₂ is 57 (83%) too high, which wrongly makes it slower than Si there, though it really etches far faster. In our own tests, three new searches in place of the one, with an earlier and less thorough way of following them up, moved 102 barriers by 4 kJ/mol (6%) on average, 13 of them by over 10, and by at most 26. Converging and vibrating the structures again in a triple-zeta basis on every atom moved 21 smaller cases' barriers by 1.2 kJ/mol (1.4%) on average, and by at most 4. The forces leave out the grid's response. Adding it, on a finer grid, moved 34 structures' free energies by 0.3 kJ/mol on average (0.4% of a typical barrier), and by at most 3.", "separate_reactants": {"about": "The zero of every level is the cluster alone at 1 mol/L, and the etchant together with its waters at 1 mol/L, each in the continuum.", "cluster": {"centre": "Si2", "centre's_charge": 1.15, "centre's_neighbours": [{"atoms": "Si2–Ge11", "group": "GeH(Si)(Si), which leaves", "length_ang": 2.4, "bond_order": 0.89, "charge": -0.18}, {"atoms": "Si2–O1", "group": "OH", "length_ang": 1.663, "bond_order": 0.76, "charge": -0.9, "hydrogen_bonds_accepted": 0, "angle_from_the_leaving_atom": 110}, {"atoms": "Si2–O3", "group": "OH", "length_ang": 1.663, "bond_order": 0.76, "charge": -0.9, "hydrogen_bonds_accepted": 0, "angle_from_the_leaving_atom": 111}, {"atoms": "Si2–Si4", "group": "SiH(Si)(Si)", "length_ang": 2.342, "bond_order": 0.94, "charge": -0.01, "angle_from_the_leaving_atom": 111}], "highest_filled_eV": -8.875, "lowest_empty_eV": 0.431}, "etchant_with_its_waters": {"molecules": "HF + 3 H₂O", "highest_filled_eV": -11.694}}, "mechanism": "associative: the centre takes a new group, and the bond breaks afterwards", "lowest_path_found": [{"point": "the reactants' complex", "molecules": "GeSi₉H₁₆O₂ + HF + 3 H₂O", "free_energy_at_25_C_kJ_per_mol": {"ωB97M-V": 17.4, "PBE0-D3(BJ)": 13.2, "r²SCAN-D4": 11.4, "LC-ωPBE-D3(BJ)": 17.4, "ωB97M-V in C-PCM": 19.6}, "energy_without_thermal_terms_by_ωB97M-V_kJ_per_mol": -39.5, "centre": "Si2", "centre's_charge": 1.14, "centre's_neighbours": [{"atoms": "Si2–Ge11", "group": "GeH(Si)(Si), which leaves", "length_ang": 2.389, "bond_order": 0.93, "charge": -0.14}, {"atoms": "Si2–O1", "group": "OH", "length_ang": 1.654, "bond_order": 0.78, "charge": -0.91, "hydrogen_bonds_accepted": 0, "angle_from_the_leaving_atom": 107}, {"atoms": "Si2–O3", "group": "OH", "length_ang": 1.665, "bond_order": 0.75, "charge": -0.89, "hydrogen_bonds_accepted": 1, "angle_from_the_leaving_atom": 108}, {"atoms": "Si2–Si4", "group": "SiH(Si)(Si)", "length_ang": 2.356, "bond_order": 0.9, "charge": -0.06, "angle_from_the_leaving_atom": 111}]}, {"point": "saddle 1", "what": "Between the two ends of its descents, Si2–F13 forms and H33 moves from F13 to O15.", "unstable_mode_per_cm": "181i", "that_mode_mostly_changes": ["Si2–F13", "F13–H33"], "free_energy_at_25_C_kJ_per_mol": {"ωB97M-V": 52.4, "PBE0-D3(BJ)": 53.4, "r²SCAN-D4": 47.5, "LC-ωPBE-D3(BJ)": 57.5, "ωB97M-V in C-PCM": 63.1}, "energy_without_thermal_terms_by_ωB97M-V_kJ_per_mol": -7.8, "centre": "Si2", "centre's_charge": 1.22, "centre's_neighbours": [{"atoms": "Si2–Ge11", "group": "GeH(Si)(Si), which leaves", "length_ang": 2.45, "bond_order": 0.82, "charge": -0.21}, {"atoms": "Si2–O1", "group": "OH", "length_ang": 1.687, "bond_order": 0.7, "charge": -0.86, "hydrogen_bonds_accepted": 1, "angle_from_the_leaving_atom": 100}, {"atoms": "Si2–O3", "group": "OH", "length_ang": 1.668, "bond_order": 0.75, "charge": -0.9, "hydrogen_bonds_accepted": 0, "angle_from_the_leaving_atom": 95}, {"atoms": "Si2–Si4", "group": "SiH(Si)(Si)", "length_ang": 2.352, "bond_order": 0.9, "charge": -0.02, "angle_from_the_leaving_atom": 103}, {"atoms": "Si2–F13", "group": "F", "length_ang": 2.207, "bond_order": 0.19, "charge": -0.65, "hydrogen_bonds_accepted": 1, "angle_from_the_leaving_atom": 174}], "other_changing_bonds": [{"atoms": "F13–H33", "length_ang": 1.322, "bond_order": 0.26}, {"atoms": "O15–H33", "length_ang": 1.075, "bond_order": 0.57}]}, {"point": "intermediate 1", "what": "an adduct", "molecules": "GeSi₉H₁₆O₂F⁻ + H₃O⁺ + 2 H₂O", "free_energy_at_25_C_kJ_per_mol": {"ωB97M-V": 45.1, "PBE0-D3(BJ)": 45.4, "r²SCAN-D4": 34.3, "LC-ωPBE-D3(BJ)": 59.1, "ωB97M-V in C-PCM": 54.5}, "energy_without_thermal_terms_by_ωB97M-V_kJ_per_mol": -25.0, "centre": "Si2", "centre's_charge": 1.34, "centre's_neighbours": [{"atoms": "Si2–Ge11", "group": "GeH(Si)(Si), which leaves", "length_ang": 2.616, "bond_order": 0.63, "charge": -0.34}, {"atoms": "Si2–O1", "group": "OH", "length_ang": 1.711, "bond_order": 0.66, "charge": -0.84, "hydrogen_bonds_accepted": 1, "angle_from_the_leaving_atom": 90}, {"atoms": "Si2–O3", "group": "OH", "length_ang": 1.697, "bond_order": 0.69, "charge": -0.86, "hydrogen_bonds_accepted": 1, "angle_from_the_leaving_atom": 91}, {"atoms": "Si2–Si4", "group": "SiH(Si)(Si)", "length_ang": 2.365, "bond_order": 0.87, "charge": -0.03, "angle_from_the_leaving_atom": 95}, {"atoms": "Si2–F13", "group": "F", "length_ang": 1.741, "bond_order": 0.44, "charge": -0.62, "hydrogen_bonds_accepted": 1, "angle_from_the_leaving_atom": 177}]}, {"point": "saddle 2", "what": "Between the two ends of its descents, Si2–Ge11 breaks.", "unstable_mode_per_cm": "67i", "that_mode_mostly_changes": ["Si2–Ge11"], "free_energy_at_25_C_kJ_per_mol": {"ωB97M-V": 35.6, "PBE0-D3(BJ)": 38.6, "r²SCAN-D4": 31.9, "LC-ωPBE-D3(BJ)": 56.2, "ωB97M-V in C-PCM": 50.1}, "energy_without_thermal_terms_by_ωB97M-V_kJ_per_mol": -25.0, "note": "By ωB97M-V, with the thermal terms, it lies under a neighbouring minimum, and so is no barrier from that side.", "centre": "Si2", "centre's_charge": 1.49, "centre's_neighbours": [{"atoms": "Si2–Ge11", "group": "GeH(Si)(Si), which leaves", "length_ang": 3.061, "bond_order": 0.3, "charge": -0.46}, {"atoms": "Si2–O1", "group": "OH", "length_ang": 1.655, "bond_order": 0.75, "charge": -0.89, "hydrogen_bonds_accepted": 0, "angle_from_the_leaving_atom": 85}, {"atoms": "Si2–O3", "group": "OH", "length_ang": 1.683, "bond_order": 0.68, "charge": -0.84, "hydrogen_bonds_accepted": 1, "angle_from_the_leaving_atom": 82}, {"atoms": "Si2–Si4", "group": "SiH(Si)(Si)", "length_ang": 2.337, "bond_order": 0.9, "charge": -0.05, "angle_from_the_leaving_atom": 86}, {"atoms": "Si2–F13", "group": "F", "length_ang": 1.676, "bond_order": 0.52, "charge": -0.6, "hydrogen_bonds_accepted": 1, "angle_from_the_leaving_atom": 175}], "other_imaginary_modes_counted_as_real_per_cm": ["13i"]}, {"point": "intermediate 2", "what": "an intermediate with the bond broken and a new group on the centre", "molecules": "GeSi₉H₁₆O₂F⁻ + H₃O⁺ + 2 H₂O", "free_energy_at_25_C_kJ_per_mol": {"ωB97M-V": 26.5, "PBE0-D3(BJ)": 30.0, "r²SCAN-D4": 20.6, "LC-ωPBE-D3(BJ)": 54.2, "ωB97M-V in C-PCM": 39.4}, "energy_without_thermal_terms_by_ωB97M-V_kJ_per_mol": -33.6, "centre": "Si2", "centre's_charge": 1.62, "centre's_neighbours": [{"atoms": "Si2–Ge11", "group": "GeH(Si)(Si), which leaves", "length_ang": 4.248, "bond_order": 0, "charge": -0.47}, {"atoms": "Si2–O1", "group": "OH", "length_ang": 1.633, "bond_order": 0.79, "charge": -0.92, "hydrogen_bonds_accepted": 0, "angle_from_the_leaving_atom": 149}, {"atoms": "Si2–O3", "group": "OH", "length_ang": 1.65, "bond_order": 0.72, "charge": -0.88, "hydrogen_bonds_accepted": 1, "angle_from_the_leaving_atom": 43}, {"atoms": "Si2–Si4", "group": "SiH(Si)(Si)", "length_ang": 2.334, "bond_order": 0.9, "charge": -0.09, "angle_from_the_leaving_atom": 79}, {"atoms": "Si2–F13", "group": "F", "length_ang": 1.623, "bond_order": 0.62, "charge": -0.59, "hydrogen_bonds_accepted": 0, "angle_from_the_leaving_atom": 98}]}, {"point": "saddle 3", "what": "Between the two ends of its descents, H18 moves from O3 to Ge11 and H36 moves from O15 to O3.", "unstable_mode_per_cm": "1471i", "that_mode_mostly_changes": ["O3–H18", "Ge11–H18"], "free_energy_at_25_C_kJ_per_mol": {"ωB97M-V": 40.2, "PBE0-D3(BJ)": 36.5, "r²SCAN-D4": 20.3, "LC-ωPBE-D3(BJ)": 57.7, "ωB97M-V in C-PCM": 47.6}, "energy_without_thermal_terms_by_ωB97M-V_kJ_per_mol": -7.7, "centre": "Si2", "centre's_charge": 1.61, "centre's_neighbours": [{"atoms": "Si2–Ge11", "group": "GeH(Si)(Si), which leaves", "length_ang": 4.173, "bond_order": 0, "charge": -0.29}, {"atoms": "Si2–O1", "group": "OH", "length_ang": 1.66, "bond_order": 0.72, "charge": -0.88, "hydrogen_bonds_accepted": 1, "angle_from_the_leaving_atom": 140}, {"atoms": "Si2–O3", "group": "OH", "length_ang": 1.609, "bond_order": 0.85, "charge": -0.95, "hydrogen_bonds_accepted": 1, "angle_from_the_leaving_atom": 39}, {"atoms": "Si2–Si4", "group": "SiH(Si)(Si)", "length_ang": 2.337, "bond_order": 0.89, "charge": -0.09, "angle_from_the_leaving_atom": 82}, {"atoms": "Si2–F13", "group": "F", "length_ang": 1.634, "bond_order": 0.6, "charge": -0.59, "hydrogen_bonds_accepted": 0, "angle_from_the_leaving_atom": 107}], "other_changing_bonds": [{"atoms": "O3–H18", "length_ang": 1.264, "bond_order": 0.36}, {"atoms": "O3–H36", "length_ang": 1.474, "bond_order": 0.21}, {"atoms": "Ge11–H18", "length_ang": 1.83, "bond_order": 0.55}, {"atoms": "O15–H36", "length_ang": 1.044, "bond_order": 0.62}]}, {"point": "the products' complex", "molecules": "GeSi₉H₁₇O₂F + 3 H₂O", "free_energy_at_25_C_kJ_per_mol": {"ωB97M-V": -77.5, "PBE0-D3(BJ)": -57.3, "r²SCAN-D4": -71.5, "LC-ωPBE-D3(BJ)": -63.7, "ωB97M-V in C-PCM": -75.4}, "energy_without_thermal_terms_by_ωB97M-V_kJ_per_mol": -129.1, "centre": "Si2", "centre's_charge": 1.6, "centre's_neighbours": [{"atoms": "Si2–Ge11", "group": "GeH₂(Si)(Si), which leaves", "length_ang": 4.96, "bond_order": 0, "charge": 0.07}, {"atoms": "Si2–O1", "group": "OH", "length_ang": 1.616, "bond_order": 0.82, "charge": -0.92, "hydrogen_bonds_accepted": 0}, {"atoms": "Si2–O3", "group": "OH", "length_ang": 1.638, "bond_order": 0.76, "charge": -0.9, "hydrogen_bonds_accepted": 1}, {"atoms": "Si2–Si4", "group": "SiH(Si)(Si)", "length_ang": 2.329, "bond_order": 0.9, "charge": -0.07}, {"atoms": "Si2–F13", "group": "F", "length_ang": 1.635, "bond_order": 0.6, "charge": -0.59, "hydrogen_bonds_accepted": 0}]}], "barrier": {"at_25_C_kJ_per_mol": {"ωB97M-V": 52.4, "PBE0-D3(BJ)": 53.4, "r²SCAN-D4": 47.5, "LC-ωPBE-D3(BJ)": 59.1, "ωB97M-V in C-PCM": 63.1}, "range_over_the_methods_kJ_per_mol": 15.6, "that_range_as_percent_of_ωB97M-V's_barrier": 30, "by_ωB97M-V_it_runs": "from the separate reactants to saddle 1", "its_parts_by_ωB97M-V_kJ_per_mol": {"energy_in_a_vacuum": -1.0, "the_continuum": -6.8, "zero_point_energy": 7.2, "thermal_enthalpy": -0.2, "minus_T_times_entropy": 53.2}, "the_same_rise_by_the_structures'_B3LYP-D4_kJ_per_mol": 63.4}, "rates": [{"celsius": 25, "barrier_by_ωB97M-V_kJ_per_mol": 52.4, "log10_of_the_rate_per_second_with_1_mol_per_L_of_etchant": {"ωB97M-V": 3.6, "PBE0-D3(BJ)": 3.4, "r²SCAN-D4": 4.5, "LC-ωPBE-D3(BJ)": 2.4, "ωB97M-V in C-PCM": 1.7}, "log10_of_the_dilute_rate_constant_from_the_separate_reactants_by_ωB97M-V_L_per_mol_s": 3.6}, {"celsius": 80, "barrier_by_ωB97M-V_kJ_per_mol": 63.0, "log10_of_the_rate_per_second_with_1_mol_per_L_of_etchant": {"ωB97M-V": 3.5, "PBE0-D3(BJ)": 3.4, "r²SCAN-D4": 4.3, "LC-ωPBE-D3(BJ)": 2.5, "ωB97M-V in C-PCM": 2.0}}], "another_path": {"mechanism": "associative: the centre takes a new group, and the bond breaks afterwards", "points": ["the reactants' complex", {"point": "saddle 4", "what": "Between the two ends of its descents, Si2–F13 forms, H33 moves from F13 to O16, H36 moves from O15 to O1 and H38 moves from O16 to O15.", "unstable_mode_per_cm": "518i", "that_mode_mostly_changes": ["O15–H38", "O16–H38"], "free_energy_at_25_C_kJ_per_mol": {"ωB97M-V": 60.8, "PBE0-D3(BJ)": 66.8, "r²SCAN-D4": 56.8, "LC-ωPBE-D3(BJ)": 66.1, "ωB97M-V in C-PCM": 72.9}, "energy_without_thermal_terms_by_ωB97M-V_kJ_per_mol": 6.8, "centre": "Si2", "centre's_charge": 1.21, "centre's_neighbours": [{"atoms": "Si2–Ge11", "group": "GeH(Si)(Si), which leaves", "length_ang": 2.409, "bond_order": 0.86, "charge": -0.17}, {"atoms": "Si2–O1", "group": "OH", "length_ang": 1.704, "bond_order": 0.69, "charge": -0.85, "hydrogen_bonds_accepted": 1, "angle_from_the_leaving_atom": 118}, {"atoms": "Si2–O3", "group": "OH", "length_ang": 1.751, "bond_order": 0.6, "charge": -0.94, "hydrogen_bonds_accepted": 0, "angle_from_the_leaving_atom": 97}, {"atoms": "Si2–Si4", "group": "SiH(Si)(Si)", "length_ang": 2.36, "bond_order": 0.89, "charge": -0.0, "angle_from_the_leaving_atom": 112}, {"atoms": "Si2–F13", "group": "F", "length_ang": 1.91, "bond_order": 0.33, "charge": -0.62, "hydrogen_bonds_accepted": 1, "angle_from_the_leaving_atom": 88}], "other_changing_bonds": [{"atoms": "O1–H36", "length_ang": 1.573, "bond_order": 0.16}, {"atoms": "F13–H33", "length_ang": 1.506, "bond_order": 0.15}, {"atoms": "O15–H38", "length_ang": 1.236, "bond_order": 0.39}, {"atoms": "O16–H38", "length_ang": 1.184, "bond_order": 0.44}], "other_imaginary_modes_counted_as_real_per_cm": ["30i"]}, {"point": "intermediate 3", "what": "an adduct", "molecules": "GeSi₉H₁₇O₂F + 3 H₂O", "free_energy_at_25_C_kJ_per_mol": {"ωB97M-V": 17.9, "PBE0-D3(BJ)": 27.6, "r²SCAN-D4": 23.7, "LC-ωPBE-D3(BJ)": 22.6, "ωB97M-V in C-PCM": 21.0}, "energy_without_thermal_terms_by_ωB97M-V_kJ_per_mol": -45.4, "centre": "Si2", "centre's_charge": 1.18, "centre's_neighbours": [{"atoms": "Si2–Ge11", "group": "GeH(Si)(Si), which leaves", "length_ang": 2.404, "bond_order": 0.89, "charge": -0.14}, {"atoms": "Si2–O1", "group": "OH₂", "length_ang": 2.005, "bond_order": 0.35, "charge": -0.72, "hydrogen_bonds_accepted": 0, "angle_from_the_leaving_atom": 88}, {"atoms": "Si2–O3", "group": "OH", "length_ang": 1.694, "bond_order": 0.71, "charge": -0.86, "hydrogen_bonds_accepted": 1, "angle_from_the_leaving_atom": 123}, {"atoms": "Si2–Si4", "group": "SiH(Si)(Si)", "length_ang": 2.357, "bond_order": 0.9, "charge": -0.03, "angle_from_the_leaving_atom": 113}, {"atoms": "Si2–F13", "group": "F", "length_ang": 1.732, "bond_order": 0.47, "charge": -0.64, "hydrogen_bonds_accepted": 0, "angle_from_the_leaving_atom": 93}], "imaginary_modes_counted_as_real_per_cm": ["70i", "7i"]}, {"point": "saddle 5", "what": "Between the two ends of its descents, H37 moves from O1 to O15.", "unstable_mode_per_cm": "565i", "that_mode_mostly_changes": ["O1–H37", "O15–H37"], "free_energy_at_25_C_kJ_per_mol": {"ωB97M-V": 40.8, "PBE0-D3(BJ)": 41.0, "r²SCAN-D4": 32.6, "LC-ωPBE-D3(BJ)": 48.6, "ωB97M-V in C-PCM": 53.5}, "energy_without_thermal_terms_by_ωB97M-V_kJ_per_mol": -17.7, "note": "By ωB97M-V, with the thermal terms, it lies under a neighbouring minimum, and so is no barrier from that side.", "centre": "Si2", "centre's_charge": 1.32, "centre's_neighbours": [{"atoms": "Si2–Ge11", "group": "GeH(Si)(Si), which leaves", "length_ang": 2.533, "bond_order": 0.71, "charge": -0.26}, {"atoms": "Si2–O1", "group": "OH", "length_ang": 1.732, "bond_order": 0.6, "charge": -0.78, "hydrogen_bonds_accepted": 1, "angle_from_the_leaving_atom": 93}, {"atoms": "Si2–O3", "group": "OH", "length_ang": 1.682, "bond_order": 0.73, "charge": -0.9, "hydrogen_bonds_accepted": 0, "angle_from_the_leaving_atom": 86}, {"atoms": "Si2–Si4", "group": "SiH(Si)(Si)", "length_ang": 2.37, "bond_order": 0.87, "charge": -0.05, "angle_from_the_leaving_atom": 97}, {"atoms": "Si2–F13", "group": "F", "length_ang": 1.778, "bond_order": 0.42, "charge": -0.63, "hydrogen_bonds_accepted": 1, "angle_from_the_leaving_atom": 175}], "other_changing_bonds": [{"atoms": "O1–H37", "length_ang": 1.21, "bond_order": 0.41}, {"atoms": "O15–H37", "length_ang": 1.204, "bond_order": 0.42}]}, "intermediate 1", "saddle 2", "intermediate 2", "saddle 3", "the products' complex"], "barrier_at_25_C_kJ_per_mol": {"ωB97M-V": 60.8, "PBE0-D3(BJ)": 66.8, "r²SCAN-D4": 56.8, "LC-ωPBE-D3(BJ)": 66.1, "ωB97M-V in C-PCM": 72.9}}, "net_reaction": {"about": "That bond's reaction with the neutral reagent, between separate molecules in the continuum with no explicit water, each at 1 mol/L but for water, which is pure. Against eight measured equilibria, ωB97M-V's net reactions are 28 kJ/mol (109%) too favourable for the four in which HF replaces a borate's OH, and 6 (47%) off on average for the rest. Against the NBS tables (Wagman et al., J. Phys. Chem. Ref. Data 11, Suppl. 2, 1982), ωB97M-V in SMD hydrates a lone HF 14 kJ/mol (43%) too weakly, and a water 4 kJ/mol (16%) too strongly, which by itself makes the side with HF too high.", "smiles": "F + O[Si]1(O)[SiH]2[SiH2][SiH]3[SiH2][SiH]([SiH2]2)[SiH2][GeH]1[SiH2]3 >> O[Si](O)(F)[SiH]1[SiH2][SiH]2[SiH2][GeH2][SiH2][SiH]([SiH2]2)[SiH2]1", "free_energy_at_25_C_kJ_per_mol": {"ωB97M-V": -96.2, "PBE0-D3(BJ)": -77.3, "r²SCAN-D4": -97.2, "LC-ωPBE-D3(BJ)": -82.4, "ωB97M-V in C-PCM": -93.2}, "energy_without_thermal_terms_by_ωB97M-V_kJ_per_mol": -129.9}, "starts_in_the_search": 9952, "series": ["M(OH)₂–M′ in a ten-atom cage, as on a (100) face, in which what changes is the elements", "Si(OH)₂–Ge on an edge of a ten-atom cage cut from silicon and capped with H, as on a (100) face, with Si elsewhere with each etchant"], "structures_ang": {"the separate cluster": ["O 2.396 -1.048 -2.482", "Si 1.957 0.126 -1.388", "O 2.993 1.426 -1.440", "Si -0.138 0.924 -2.066", "Si -0.821 2.575 -0.543", "Si -0.976 1.686 1.625", "Si -2.504 -0.097 1.616", "Si -1.804 -1.776 0.129", "Si -1.653 -0.868 -2.031", "Si 0.284 -2.594 0.819", "Ge 1.867 -0.798 0.825", "Si 1.120 0.905 2.333", "H 3.134 -1.639 -2.262", "H 3.863 1.353 -1.016", "H -0.049 1.498 -3.440", "H 0.149 3.705 -0.560", "H -2.150 3.110 -0.949", "H -1.461 2.748 2.555", "H -3.848 0.401 1.209", "H -2.624 -0.662 2.989", "H -2.806 -2.882 0.126", "H -1.213 -1.916 -2.994", "H -2.998 -0.393 -2.458", "H 0.743 -3.668 -0.104", "H 0.164 -3.183 2.181", "H 3.261 -1.318 1.254", "H 2.102 2.024 2.358", "H 1.012 0.361 3.715"], "the reactants' complex": ["O 1.026 -1.730 1.562", "Si 0.794 -0.428 0.567", "O 1.790 0.837 0.991", "Si -1.448 0.294 0.623", "Si -2.829 -1.472 -0.071", "Si -2.266 -2.141 -2.250", "Si -2.500 -0.303 -3.695", "Si -1.097 1.459 -3.028", "Si -1.668 2.111 -0.844", "Si 1.133 0.731 -3.105", "Ge 1.414 -1.133 -1.629", "Si -0.046 -2.902 -2.313", "F 0.346 -1.250 4.120", "O 1.708 0.663 4.479", "O 0.783 2.634 2.788", "O 3.819 0.271 2.833", "H 0.753 -1.636 2.505", "H 1.419 1.537 1.585", "H -1.819 0.715 2.007", "H -4.256 -1.044 -0.044", "H -2.683 -2.621 0.866", "H -3.188 -3.231 -2.685", "H -2.164 -0.711 -5.088", "H -3.918 0.157 -3.687", "H -1.283 2.615 -3.954", "H -0.780 3.222 -0.399", "H -3.068 2.620 -0.835", "H 1.480 0.340 -4.499", "H 2.046 1.837 -2.702", "H 2.885 -1.614 -1.653", "H 0.293 -3.344 -3.694", "H 0.117 -4.073 -1.407", "H 0.943 -0.387 4.298", "H 2.552 0.480 3.981", "H 1.305 1.419 3.986", "H -0.166 2.830 2.730", "H 1.222 3.499 2.833", "H 3.232 0.400 2.054", "H 4.118 -0.650 2.773"], "saddle 1": ["O 1.360 -2.260 -0.948", "Si 0.911 -1.522 0.501", "O 1.397 -2.252 1.919", "Si 0.691 0.818 0.414", "Si -0.618 1.488 -1.420", "Si -2.823 0.703 -1.278", "Si -3.790 1.531 0.696", "Si -2.563 0.824 2.569", "Si -0.358 1.601 2.367", "Si -2.519 -1.518 2.629", "Ge -1.407 -2.301 0.659", "Si -2.766 -1.637 -1.199", "F 3.056 -1.006 0.512", "O 2.377 -0.858 -3.070", "O 4.144 -0.024 -1.384", "O 4.211 2.591 -1.234", "H 0.724 -2.907 -1.291", "H 2.335 -2.086 2.112", "H 1.982 1.554 0.307", "H -0.003 1.007 -2.691", "H -0.624 2.978 -1.479", "H -3.603 1.189 -2.455", "H -5.198 1.054 0.806", "H -3.826 3.020 0.651", "H -3.179 1.386 3.807", "H -0.362 3.092 2.342", "H 0.428 1.184 3.564", "H -1.795 -1.969 3.851", "H -3.911 -2.046 2.722", "H -1.452 -3.857 0.705", "H -4.152 -2.174 -1.092", "H -2.192 -2.155 -2.474", "H 3.677 -0.437 -0.508", "H 1.920 -1.382 -2.366", "H 1.743 -0.168 -3.323", "H 3.504 -0.263 -2.141", "H 4.170 0.983 -1.306", "H 3.489 2.893 -0.659", "H 5.020 2.923 -0.813"], "intermediate 1": ["O 1.544 -1.560 -0.765", "Si 0.305 -1.154 0.343", "O -0.948 -2.292 0.468", "Si 0.486 0.730 1.761", "Si -1.596 1.595 2.431", "Si -2.746 2.674 0.697", "Si -1.398 4.412 -0.123", "Si 0.619 3.550 -0.958", "Si 1.746 2.461 0.786", "Si 0.161 1.951 -2.606", "Ge -0.979 0.117 -1.548", "Si -3.104 1.088 -0.987", "F 1.171 -2.080 1.537", "O 3.156 -3.933 1.593", "O -0.138 -4.861 -0.204", "O 2.215 -4.070 -0.789", "H 1.450 -1.201 -1.660", "H -1.734 -2.113 -0.068", "H 1.200 0.390 3.033", "H -2.441 0.496 2.983", "H -1.358 2.558 3.546", "H -4.024 3.242 1.223", "H -2.119 5.143 -1.205", "H -1.121 5.396 0.963", "H 1.463 4.670 -1.474", "H 2.084 3.448 1.852", "H 3.038 1.912 0.280", "H -0.619 2.579 -3.713", "H 1.455 1.503 -3.201", "H -1.327 -0.829 -2.753", "H -3.787 1.731 -2.149", "H -4.044 0.052 -0.465", "H 2.541 -3.188 1.770", "H 4.048 -3.562 1.680", "H -0.523 -3.988 0.058", "H 1.285 -4.490 -0.618", "H -0.679 -5.173 -0.946", "H 2.706 -4.128 0.109", "H 2.013 -3.075 -0.878"], "saddle 2": ["O 3.258 -1.607 0.156", "Si 2.028 -0.879 -0.678", "O 2.318 0.695 -1.200", "Si -0.161 -1.688 -0.572", "Si -0.566 -3.024 1.320", "Si -1.226 -1.851 3.241", "Si -2.986 -0.402 2.681", "Si -2.254 1.188 1.117", "Si -1.739 0.029 -0.854", "Si -0.300 2.236 1.875", "Ge 1.420 0.542 1.964", "Si 0.643 -0.619 3.927", "F 2.443 -1.547 -2.158", "O -0.223 3.295 -3.282", "O 1.599 1.507 -3.564", "O 0.858 -0.805 -4.386", "H 3.288 -1.414 1.105", "H 2.197 1.387 -0.531", "H -0.351 -2.596 -1.751", "H -1.627 -3.999 0.928", "H 0.662 -3.819 1.612", "H -1.705 -2.840 4.254", "H -4.139 -1.173 2.130", "H -3.472 0.286 3.912", "H -3.370 2.139 0.826", "H -1.240 0.965 -1.901", "H -2.975 -0.604 -1.401", "H 0.029 3.303 0.878", "H -0.617 2.963 3.144", "H 2.593 1.399 2.599", "H 1.655 -1.600 4.428", "H 0.272 0.215 5.113", "H 1.353 -1.320 -3.719", "H -0.574 3.624 -4.126", "H -0.992 2.929 -2.813", "H 1.908 1.255 -2.632", "H 0.845 2.197 -3.473", "H -0.077 -1.002 -4.211", "H 1.225 0.636 -3.961"], "intermediate 2": ["O 2.437 -2.071 -2.454", "Si 2.071 -1.692 -0.909", "O 2.408 -0.090 -0.703", "Si -0.106 -2.280 -0.305", "Si -0.310 -2.955 1.943", "Si -1.275 -1.399 3.410", "Si -3.151 -0.482 2.343", "Si -2.425 0.854 0.557", "Si -1.538 -0.575 -1.083", "Si -0.856 2.405 1.361", "Ge 1.203 1.295 1.984", "Si 0.280 0.267 3.974", "F 3.153 -2.541 -0.048", "O 0.153 3.175 -2.412", "O 2.039 1.500 -2.751", "O 1.255 -0.422 -4.329", "H 2.010 -1.561 -3.183", "H 2.090 0.342 0.158", "H -0.388 -3.491 -1.134", "H -1.154 -4.186 1.921", "H 1.038 -3.369 2.427", "H -1.728 -2.176 4.606", "H -4.064 -1.562 1.866", "H -3.926 0.350 3.308", "H -3.611 1.520 -0.067", "H -0.804 0.195 -2.126", "H -2.674 -1.252 -1.772", "H -0.641 3.382 0.240", "H -1.583 3.217 2.390", "H 1.862 2.542 2.722", "H 1.329 -0.425 4.788", "H -0.414 1.173 4.946", "H 1.571 -0.444 -5.247", "H -0.171 3.212 -1.493", "H 1.280 2.180 -2.579", "H 2.197 0.957 -1.911", "H 0.441 4.081 -2.613", "H 0.288 -0.509 -4.379", "H 1.716 0.837 -3.445"], "saddle 3": ["O 1.813 -1.780 -2.748", "Si 1.659 -1.597 -1.105", "O 2.128 -0.097 -0.759", "Si -0.477 -2.230 -0.397", "Si -0.530 -2.973 1.835", "Si -1.144 -1.361 3.424", "Si -3.125 -0.351 2.674", "Si -2.677 0.908 0.744", "Si -2.039 -0.564 -0.973", "Si -1.032 2.499 1.258", "Ge 1.067 1.416 1.720", "Si 0.543 0.238 3.754", "F 2.721 -2.651 -0.449", "O -0.009 2.869 -2.597", "O 2.329 1.760 -2.446", "O 2.616 0.211 -4.477", "H 1.551 -2.622 -3.153", "H 1.710 0.476 0.288", "H -0.796 -3.421 -1.243", "H -1.524 -4.083 1.892", "H 0.799 -3.562 2.167", "H -1.427 -2.098 4.693", "H -4.154 -1.393 2.393", "H -3.675 0.542 3.734", "H -3.940 1.566 0.290", "H -1.503 0.195 -2.139", "H -3.268 -1.265 -1.447", "H -0.920 3.424 0.084", "H -1.579 3.344 2.363", "H 1.938 2.610 2.264", "H 1.735 -0.490 4.286", "H 0.083 1.126 4.865", "H 3.536 0.084 -4.760", "H -0.670 2.185 -2.795", "H 1.413 2.202 -2.504", "H 2.259 1.011 -1.722", "H -0.277 3.222 -1.730", "H 2.384 -0.598 -3.962", "H 2.482 1.248 -3.319"], "the products' complex": ["O -1.615 -0.815 0.182", "Si -0.596 -2.016 0.542", "O -0.042 -2.721 -0.828", "Si 1.050 -1.238 1.994", "Si 0.044 0.302 3.452", "Si -0.444 2.377 2.465", "Si 1.463 3.199 1.371", "Si 2.142 1.693 -0.296", "Si 2.805 -0.295 0.758", "Si 0.438 1.322 -1.884", "Ge -1.580 2.476 -1.317", "Si -2.269 2.393 0.976", "F -1.437 -3.172 1.336", "O 2.185 -4.148 -0.617", "O -3.137 -0.949 -1.982", "O -1.285 -2.487 -3.277", "H -2.209 -0.836 -0.625", "H -2.736 2.027 -2.243", "H 1.563 -2.400 2.775", "H -1.199 -0.300 4.011", "H 0.970 0.557 4.591", "H -0.778 3.304 3.587", "H 1.160 4.527 0.768", "H 2.571 3.385 2.349", "H 3.329 2.258 -1.003", "H 3.280 -1.287 -0.248", "H 3.940 -0.002 1.677", "H 0.914 1.863 -3.189", "H 0.207 -0.130 -2.069", "H -1.325 3.970 -1.640", "H -3.005 3.664 1.237", "H -3.218 1.283 1.238", "H 0.783 -3.284 -0.790", "H 2.948 -3.566 -0.769", "H 2.286 -4.864 -1.264", "H -2.524 -1.458 -2.571", "H -3.201 -0.067 -2.380", "H -0.718 -1.970 -3.869", "H -0.759 -2.593 -2.449"], "saddle 4": ["O 2.626 1.163 0.416", "Si 1.203 0.226 0.416", "O 2.031 -1.316 0.363", "Si -0.069 -0.460 2.282", "Si -2.104 0.704 2.360", "Si -3.291 0.430 0.349", "Si -3.737 -1.861 0.075", "Si -1.729 -3.077 -0.011", "Si -0.608 -2.732 2.027", "Si -0.519 -2.348 -1.889", "Ge -0.013 -0.018 -1.650", "Si -2.101 1.147 -1.543", "F 0.328 1.909 0.640", "O 5.085 -0.077 0.438", "O 2.941 3.097 -1.275", "O 0.737 3.934 -0.786", "H 3.464 0.641 0.438", "H 2.643 -1.442 -0.378", "H 0.650 -0.278 3.582", "H -1.913 2.152 2.652", "H -2.974 0.164 3.449", "H -4.591 1.161 0.438", "H -4.575 -2.353 1.207", "H -4.519 -2.077 -1.177", "H -2.057 -4.528 -0.154", "H -1.527 -3.190 3.112", "H 0.601 -3.599 2.099", "H -1.350 -2.620 -3.099", "H 0.727 -3.153 -2.037", "H 0.766 0.454 -2.910", "H -2.946 0.875 -2.744", "H -1.892 2.622 -1.497", "H 0.463 3.150 -0.201", "H 5.066 -0.903 0.948", "H 5.332 -0.355 -0.458", "H 2.886 2.304 -0.635", "H 3.009 2.725 -2.170", "H 1.819 3.593 -1.124", "H 0.138 3.935 -1.553"], "intermediate 3": ["O 1.921 -0.177 0.102", "Si 0.428 -1.285 -0.649", "O 1.664 -2.256 -1.279", "Si -0.378 0.639 -1.745", "Si 0.022 2.568 -0.470", "Si -0.876 2.326 1.688", "Si -3.196 2.027 1.473", "Si -3.658 0.099 0.211", "Si -2.706 0.387 -1.920", "Si -2.796 -1.754 1.369", "Ge -0.423 -1.513 1.588", "Si -0.013 0.479 2.850", "F -0.791 -2.316 -1.320", "O 3.533 0.967 -1.644", "O 3.441 -1.486 1.850", "O 3.300 -1.203 -3.252", "H 2.505 -0.666 0.749", "H 1.317 -3.062 -1.694", "H 0.215 0.799 -3.107", "H 1.475 2.886 -0.395", "H -0.649 3.740 -1.105", "H -0.621 3.575 2.467", "H -3.817 1.909 2.823", "H -3.796 3.219 0.808", "H -5.138 -0.039 0.069", "H -3.317 1.608 -2.522", "H -3.058 -0.759 -2.803", "H -3.143 -3.017 0.661", "H -3.455 -1.805 2.707", "H 0.158 -2.740 2.336", "H -0.700 0.407 4.172", "H 1.440 0.657 3.121", "H 2.752 -1.085 -4.043", "H 2.536 0.280 -0.551", "H 3.135 1.763 -2.028", "H 3.068 -1.379 2.740", "H 3.418 -2.443 1.687", "H 3.497 0.279 -2.356", "H 2.705 -1.627 -2.589"], "saddle 5": ["O 2.244 0.921 0.895", "Si 0.785 0.351 1.633", "O 0.886 -0.573 3.036", "Si -1.217 1.183 0.676", "Si -1.038 1.431 -1.655", "Si -0.973 -0.623 -2.782", "Si -2.881 -1.872 -2.226", "Si -2.965 -2.247 0.091", "Si -3.085 -0.161 1.152", "Si -1.000 -3.298 0.811", "Ge 0.860 -1.844 0.370", "Si 0.926 -1.766 -2.031", "F 0.835 1.823 2.628", "O 1.005 4.373 1.778", "O 2.453 3.151 -0.006", "O 4.112 -0.551 -0.245", "H 2.887 0.305 0.433", "H 0.884 -0.048 3.853", "H -1.556 2.544 1.197", "H -2.194 2.238 -2.142", "H 0.195 2.210 -1.977", "H -0.944 -0.388 -4.257", "H -2.851 -3.175 -2.952", "H -4.113 -1.154 -2.664", "H -4.183 -3.048 0.417", "H -4.317 0.555 0.710", "H -3.201 -0.351 2.627", "H -0.873 -4.622 0.134", "H -1.127 -3.581 2.272", "H 2.107 -2.714 0.750", "H 2.138 -1.043 -2.520", "H 0.966 -3.123 -2.654", "H 0.802 3.508 2.200", "H 1.893 3.739 0.601", "H 0.153 4.704 1.453", "H 2.019 3.159 -0.877", "H 2.357 2.039 0.446", "H 4.007 -1.476 0.034", "H 4.004 -0.578 -1.210"]}, "run_times": ["search by a learned potential (OrbMol-v2) plus a model of solvation (39 atoms): 1,386 s on 32 vCPUs (AMD EPYC).", "convergence of saddles, with the descents to their ends, by B3LYP-D4 in C-PCM water, in PySCF, 5 runs (39 atoms): 2,040 to 3,870 s each on 32 vCPUs (AMD EPYC, Intel Xeon).", "relaxation of the lowest candidates by B3LYP-D4 in C-PCM water, in PySCF, 6 runs (39 atoms): 615 to 2,643 s each on 32 vCPUs (AMD EPYC, Intel Xeon).", "vibrations by B3LYP-D4 in C-PCM water, in PySCF, 22 runs (28 to 39 atoms): 830 to 2,710 s each on 32 vCPUs (AMD EPYC, Intel Xeon).", "search by a learned potential (OrbMol-v2) plus a model of solvation, 3 runs (11 to 30 atoms): 238 to 849 s each on 16 vCPUs (AMD EPYC).", "relaxation of the lowest candidates by B3LYP-D4 in C-PCM water, in PySCF, 2 runs (28 to 30 atoms): 655 to 1,099 s each on 16 vCPUs (AMD EPYC).", "relaxation of the lowest candidates by B3LYP-D4 in C-PCM water, in PySCF, 2 runs (2 to 11 atoms): 12 to 117 s each on 4 vCPUs (AMD EPYC).", "vibrations by B3LYP-D4 in C-PCM water, in PySCF, 2 runs (2 to 11 atoms): 7 to 113 s each on 4 vCPUs (AMD EPYC).", "search by a learned potential (OrbMol-v2) plus a model of solvation (2 atoms): 11 s on 4 vCPUs (AMD EPYC).", "def2-TZVPD single points in PySCF, in four functionals in SMD water, and in ωB97M-V also in C-PCM and a vacuum, 10 runs (39 atoms): 894 to 1,465 s each on 16 vCPUs (AMD EPYC, Intel Xeon).", "def2-TZVPD single points in PySCF, in four functionals in SMD water, and in ωB97M-V also in C-PCM and a vacuum, 2 runs (28 to 30 atoms): 785 to 1,122 s each on 8 vCPUs (AMD EPYC, Intel Xeon).", "def2-TZVPD single points in PySCF, in four functionals in SMD water, and in ωB97M-V also in C-PCM and a vacuum, 2 runs (2 to 11 atoms): 11 to 71 s each on 4 vCPUs (AMD EPYC)."]}